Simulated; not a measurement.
{"title": "Diffusion of Sn through TaC, by Ta vacancies", "series": ["Guests in TaC, on the Ta site", "Sn in conducting carbides, on a metal's site"], "method": "Plane-wave PAW DFT in our DFT code, in a neutral periodic cell of the ideal crystal, of fixed size, at 0 K, with no zero-point energy or spin–orbit coupling. The learned potential PET-OMat-S 1.0 proposed starting structures, and gives none of the values. r²SCAN relaxed them with quicker settings: a 2×2×2 k-mesh, a smearing of 0.2 eV, coarser grids, larger cores for a host's late metals, and plane waves that fade out around 390 eV. r²SCAN's energies are single points at those structures, on a 5×5×5 mesh (interpolated from a coarser one) with that cutoff at 390 eV and a search for lower electronic and magnetic states, and are extrapolated from a smearing of 0.1 eV to none. PBEsol, RPBE and optB86b-vdW gave single points on the coarse mesh, with spin only where r²SCAN has moments and with those structures stretched to each one's own lattice, and take r²SCAN's correction for the mesh. Tantalum has 13 valence electrons.", "search": "The potential found 14 forms and tried 101 paths between them. r²SCAN then made 25 relaxations, screened the saddles that could matter by single points, and made 15 climbing-image elastic bands, from bent starts. No saddle's vibrations were calculated. The search allows one vacancy, within 5.7 Å of the guest, and at most one host atom on a wrong site, so it leaves out clusters of vacancies. This is diffusion through the perfect lattice, while in a real film grain boundaries are often much faster.", "definitions": "The migration barrier is the highest saddle of the lowest path found on which the guest can travel without end, over the defect's lowest form. The pair has to travel as a whole, so the vacancy must also get round the guest, or leave it and come back. A binding energy is positive where the two attract. The activation energies are the highest saddle over the lone guest on its site, with and without the cost of making the vacancy, and hold at low temperature while few guests are paired. But where a vacancy costs less than the binding energy, most guests on these sites are paired in equilibrium, so the one with equilibrium vacancies counts from the pair, and equals the migration barrier. Clusters aren't allowed for. A guest that prefers another sort of site has to pay that difference too. A removed host atom goes to a reservoir at either of two limits. Each is where the host meets that pure element (body-centred cubic Ta; diamond) or, if that comes first, where the other element's vacancies cost nothing. Each method has its own limits, which are named as in r²SCAN. These are outer bounds, which ignore antisites, the host's other compounds and any that the guest would form. A relaxation volume is by how much the defect would swell a free crystal, and directions are on the conventional cell's three axes.", "known_errors": "Against measurements, the main method's activation energies with equilibrium vacancies, taken at a pure element's chemical potential or midway between the two and not at these records' narrower limits, were 51% off on average (2.25 eV, and at worst 101% too high, for Mo in MoSi₂) for 10 cases in TiC, ZrC, NbC, NiAl, MoSi₂, TiSi₂, CoSi₂ and TiN, and 9 were too high. That misses our mark for the values. The other functionals erred alike. The cell's size and the search's limits explain a part. The rest, which wasn't tested, is probably that real samples are off stoichiometry, and diffuse by clusters of defects or along boundaries. So diffusion in a real film may be many decades faster. The barrier wasn't checked apart from the other terms. In tests, a final mesh 1.6 times as dense moved 9 barriers by 0.01 eV on average (0.4% of their size, and 0.03 eV at most), and 21 vacancies' formation energies by 0.03 eV on average (1.4% of their size, and 0.13 eV at most). Cells of twice the size moved 14 barriers by 0.09 eV on average (3.0% of their size, and 0.39 eV at most), and 12 vacancies' formation energies by 0.07 eV on average (2.3% of their size, and 0.29 eV at most). VASP in our DFT code's place moved 7 barriers by 0.01 eV on average (0.3% of their size, and 0.02 eV at most), and 4 vacancies' formation energies by 0.01 eV on average (0.3% of their size, and 0.02 eV at most). The search can miss a lower path or form. Of 53 routes that a test searched again, twice as hard and with other potentials, 4 ended with a saddle or a resting form over 0.1 eV lower, and 2 with one that much higher, by up to 23% of the barrier. Binding energies are less sure in proportion. The denser mesh moved 7 of them by 0.03 eV on average (9% of their size, and 0.06 eV at most), and the larger cells moved 10 by 0.04 eV (10%, and 0.14 eV at most).", "host": {"name": "TaC", "structure": "rock salt", "space_group": "Fm-3m (225)", "r²SCAN lattice constants, Å": [4.462, 4.462, 4.462], "r²SCAN bulk modulus, GPa": 336, "supercell": "128 sites, at least 12.62 Å from their images", "formation energy, eV per atom": {"r²SCAN": -0.74, "PBEsol": -0.68, "RPBE": -0.65, "optB86b-vdW": -0.7}, "r²SCAN mean Bader charges, e": {"Ta": 2.01, "C": -2.01}, "r²SCAN chemical potentials, in eV from the pure elements'": {"Ta-rich (where C vacancies cost nothing)": {"Ta": -0.85, "C": -0.63}, "C-rich": {"Ta": -1.48, "C": 0.0}}}, "values": {"migration barrier, eV": {"r²SCAN": 5.18, "PBEsol": 5.42, "RPBE": 5.01, "optB86b-vdW": 5.24}, "vacancy's formation energy, eV": {"against pure Ta": {"r²SCAN": 3.47, "PBEsol": 4.17, "RPBE": 3.37, "optB86b-vdW": 3.87}, "Ta-rich (where C vacancies cost nothing)": {"r²SCAN": 2.62, "PBEsol": 3.23, "RPBE": 2.48, "optB86b-vdW": 3.07}, "C-rich": {"r²SCAN": 1.99, "PBEsol": 2.81, "RPBE": 2.07, "optB86b-vdW": 2.47}}, "activation energy with equilibrium vacancies, eV": {"Ta-rich (where C vacancies cost nothing)": {"r²SCAN": 7.7, "PBEsol": 8.54, "RPBE": 7.38, "optB86b-vdW": 8.2}, "C-rich": {"r²SCAN": 7.07, "PBEsol": 8.11, "RPBE": 6.97, "optB86b-vdW": 7.61}}, "binding energy of the lowest pair, eV": {"r²SCAN": 0.11, "PBEsol": 0.11, "RPBE": 0.11, "optB86b-vdW": 0.11}, "activation energy at a fixed concentration of vacancies, eV": {"r²SCAN": 5.07, "PBEsol": 5.31, "RPBE": 4.9, "optB86b-vdW": 5.13}, "r²SCAN binding energy of a pair 5.46 Å apart, partly with the quicker settings, eV": 0.03, "the path's highest hop that moves the guest": {"in which": "the guest moves 2.8 Å", "its top over the lowest pair, eV": {"r²SCAN": 1.9, "PBEsol": 2.0, "RPBE": 1.83, "optB86b-vdW": 1.91}}, "directions": "That barrier is for travel in all three dimensions.", "agreement": "r²SCAN, PBEsol, RPBE and optB86b-vdW put the migration barrier from 5.01 to 5.42 eV, a spread of 8% of r²SCAN's value."}, "rates": {"about": "Each is log₁₀ of a rate in s⁻¹, as ν exp(−E/kT) with that functional's energy. ν is 3.8 THz, the frequency in a sine-shaped well of the limiting hop's r²SCAN height, length and mass. That leaves out the entropy and the number of equivalent hops, which can add two or more decades, and an error of 0.1 eV is 0.75 decades at 400 °C.", "one pair's passages over the highest saddle": {"100 °C": {"r²SCAN": -57.4, "PBEsol": -60.6, "RPBE": -55.1, "optB86b-vdW": -58.2}, "400 °C": {"r²SCAN": -26.2, "PBEsol": -28.0, "RPBE": -24.9, "optB86b-vdW": -26.7}, "800 °C": {"r²SCAN": -11.8, "PBEsol": -12.9, "RPBE": -11.0, "optB86b-vdW": -12.0}}}, "the lowest form, in r²SCAN": {"form": "The guest is on a site of Ta, 0.01 Å from its centre. Empty site: Ta (4.4 Å from the guest).", "guest's nearest atoms' distances, Å": {"C": [2.2, 2.26, 2.28, 2.28, 2.28, 2.28]}, "guest's Bader charge, e": 1.81, "guest's Bader volume, Å³": 11.0, "guest's moment, μB": 0.0, "relaxation volume, Å³": 1.9, "atoms around the guest (x y z from it, Å)": "C 2.20 0.00 0.00; C -2.26 0.00 0.00; C -0.02 0.00 2.28; C -0.02 2.28 0.00; C -0.02 -2.28 0.00; C -0.02 0.00 -2.28; Ta -0.03 2.25 2.25; Ta -0.01 -2.25 -2.25; Ta -0.01 -2.26 2.26; Ta -0.01 2.26 -2.26; Ta 2.32 2.20 -0.01; Ta 2.32 -0.01 2.20; Ta 2.31 -2.21 0.00; Ta 2.31 0.00 -2.21; Ta -2.28 0.00 2.25; Ta -2.28 2.25 0.00; Ta -2.28 -2.25 0.00; Ta -2.28 0.00 -2.25"}, "the highest saddle, in r²SCAN": {"on a hop in which": "an atom of Ta moves 2.98 Å", "that atom's nearest atoms' distances, Å": {"C": [1.97, 1.97, 2.19, 2.24]}, "guest's nearest atoms' distances, Å": {"C": [2.18, 2.25, 2.27, 2.29, 2.35, 2.37]}, "guest's Bader charge, e": 1.79, "guest's Bader volume, Å³": 11.5, "guest's moment, μB": 0.0, "relaxation volume, Å³": 10.2, "atoms around the guest (x y z from it, Å)": "C 2.17 -0.02 0.24; C -0.03 -0.10 -2.25; C -0.12 2.27 0.13; C -0.14 -2.28 0.19; C -2.35 -0.01 0.13; C -0.13 0.01 2.37; Ta 2.13 2.25 0.11; Ta -0.06 2.30 -2.12; Ta 2.16 -2.26 0.22; Ta -0.27 -2.44 -1.95; Ta -2.34 0.01 -2.12; Ta 2.15 -0.01 2.44; Ta -2.37 2.25 0.14; Ta -0.11 -2.24 2.39; Ta -0.13 2.24 2.39; Ta -2.41 -2.25 0.18; Ta -2.39 -0.01 2.39"}, "path": {"about": "Energies here are r²SCAN's with the quicker settings, over form A, which is the lowest with the final ones. These hops can be repeated without end, and each round advances the guest by 1.58 Å along [1 -1 0] on average.", "forms": {"A": {"energy, eV": 0.0, "form": "The guest is on a site of Ta, 0.01 Å from its centre. Empty site: Ta (4.4 Å from the guest)."}, "B": {"energy, eV": 0.08, "form": "The guest is on a site of Ta, 0.18 Å from its centre. Empty site: Ta (3.0 Å from the guest)."}, "C": {"energy, eV": 0.08, "form": "The guest is on a site of Ta, 0.01 Å from its centre. Empty site: Ta (5.5 Å from the guest)."}}, "hops": [{"from": "B", "to": "C", "in which": "an atom of Ta moves 2.98 Å", "top, eV": 5.0}, {"from": "C", "to": "B", "in which": "an atom of Ta moves 2.98 Å", "top, eV": 5.0}, {"from": "B", "to": "B", "in which": "the guest moves 2.8 Å", "top, eV": 1.89}]}, "run_times": ["r²SCAN relaxation of the perfect supercell, in our DFT code (128 atoms): 65 s on 16 vCPUs (AMD EPYC).", "r²SCAN single points at the full cutoff, on the fine mesh with a search for lower electronic states, and on the coarse mesh, in our DFT code, 8 runs (127 to 128 atoms): 639 to 1,970 s each on 16 vCPUs (AMD EPYC, Intel Xeon, Intel Xeon 6975P-C).", "single points in PBEsol, RPBE, optB86b-vdW, in our DFT code, 4 runs (127 to 128 atoms): 100 to 736 s each on 8 vCPUs (AMD EPYC).", "relaxations of a reference crystal or molecule in each functional, in our DFT code, 8 runs (1 to 8 atoms): 4 to 49 s each on 8 vCPUs (AMD EPYC).", "a search for forms and paths with the learned potential PET-OMat-S 1.0, which only proposes structures (127 atoms): 1,081 s on 8 vCPUs (Intel Xeon).", "a stretch of the search for the lowest path, which is many r²SCAN relaxations and elastic bands, in our DFT code, 5 runs (127 atoms): 7 to 3,523 s each on 16 vCPUs (AMD EPYC, AMD EPYC 9755, Intel Xeon).", "a search for single sites' forms with the learned potential PET-OMat-S 1.0, which only proposes structures, 2 runs (127 to 128 atoms): 85 to 352 s each on 4 vCPUs (AMD EPYC, Intel Xeon).", "r²SCAN relaxations of one site, in our DFT code, 2 runs (127 to 128 atoms): 55 to 320 s each on 8 vCPUs (AMD EPYC)."]}